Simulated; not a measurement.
{"formula": "TiNb3", "space_group": "P4/mmm", "property": "magnetic ground state among collinear orders", "method": {"name": "r²SCAN", "program": "dft", "known_error": "On metals with no moment on V to Ni or in an f shell in our tests, it told rightly whether a magnet has a net moment or is an antiferromagnet in 4 of 7, gave moments to 7 of 18 that have no magnetic order, and made weak magnets' moments several times too large. Its competing phases and elements may have used any of our builds. Put on one zero, their energies agreed within 0.13 meV per atom in nine of ten, but about one magnetic run in fifty ended in another state."}, "notes": ["The moments are spins alone, and a site's is that within a sphere whose radius is about 0.4 of its atom's shortest bond."], "caution": "Some of these results are doubtful; see the notes after them.", "structure": {"cell": {"a": 4.651, "c": 3.291}, "sites": [["Ti", "1a", 0, 0, 0], ["Nb", "1c", 0.5, 0.5, 0], ["Nb", "2e", 0, 0.5, 0.5]], "relaxed_in": "r²SCAN", "starting_structure": "a calculated one from the Alexandria database"}, "values": {"magnetic_order": "antiferromagnetic", "kind_of_order_is_decided_in_this_method": true, "net_moment_μB_per_formula_unit": 0.0, "site_moments_μB": {"Ti": [0.55, -0.55]}, "list_of_orders": [{"order": "the ground state's order (spins opposed in all of the Ti–Ti pairs at 3.28 Å)", "energy_meV_per_magnetic_atom": -5.8}, {"order": "parallel spins (0.4 μB on Ti)", "energy_meV_per_magnetic_atom": -0.5}, {"order": "no moments", "energy_meV_per_magnetic_atom": 0}, {"order": "parallel spins (0.2 μB on Ti)", "energy_meV_per_magnetic_atom": 0.9}]}, "ground_state": {"method": "r²SCAN", "program": "dft", "energy_above_hull_meV_per_atom": 38}, "notes_on_the_results": {"notes": ["By their coarse meshes of k-points, the list's energies can be several meV off.", "Spins are opposed in all of the Ti–Ti pairs at 3.29 Å and in half at 4.65 Å. The spins form alternating (101) layers, 2.7 Å apart. DFT often gives a metal weak moments that the real one lacks, so this one's may not be real.", "This is the lowest state found from 11 collinear starts. The list's distances and energies, per Ti, are from rougher runs with fewer k-points, on the structure relaxed from parallel spins. With the two compared states relaxed and with the full k-points, this state lies 9.6 meV per Ti below the state without moments.", "In its magnetic order, a distortion strains the crystal by up to 1.0%, which is averaged out in the structure that is given."]}}